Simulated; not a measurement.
{"material": "amorphous La₄₁Hf₃₆Ti₂₃ oxide", "family": "amorphous high-κ oxides", "design": {"base": "La", "second": "Ti", "second_percent": 23, "third": "Hf", "third_percent": 36, "fourth": null, "fourth_percent": 0, "nitrogen": 0}, "nominal_atomic_percent": {"Hf": 12.88, "La": 14.67, "O": 64.22, "Ti": 8.23}, "method": "The learned potential PET-MAD-S 1.6 cooled 6 melts of about 100 atoms (starting temperature 4000 to 4500 K) at 88 to 99 K/ps, with its pressure corrected to DFT's, to 45% of their starting temperature, and then to 300 K in a few ps. r²SCAN+rVV10 then relaxed each glass's atoms and volume at 0 K. Springs kept the hot anions from pairing. So fast a quench leaves more disorder than a real glass has, and the composition may really crystallise or unmix. VASP then calculated the cells in r²SCAN+rVV10 at one k-point, without spin. A cell counts as relaxed if no force is over 0.15 eV/Å. A learned potential proposes how the ions follow a strain or a field, and directions in which it slides are pinned. That can leave one cell's modulus a fifth too high. The moduli are Voigt's averages, an upper bound. Neighbours are counted within 1.32 times the cation's usual distance to its three nearest anions, and their means are over the cations. The mean bond length averages each kind of bond's median. The formation energy is from the elements' crystals and molecules, whose runs had their own cutoff and k-meshes, with no correction. The electrons' responses are plain r²SCAN's. The spectrum is of independent electrons on a finer mesh, with the empty bands raised by HSE06's shift. Tauc's line is fitted where α is 30,000 to 200,000 per cm, and no gap is given where it ends well below the cells' lowest transitions. The index is at 633 nm, from ε∞ in a finite field, with that spectrum's dispersion.", "check_against_measurements": {"summary": "Against measurements on dense films and bulk glasses of oxides and oxynitrides, this method's mean error, and its root-mean-square error in a change, were: density 1% low and 5% (45 cases); Young's modulus 18% low and 21% (29 cases); index 1% high and 3% (34 cases); dielectric constant κ 3% low and 37% (76 cases); Tauc gap 13% low and 23% (31 cases, and 1 with no value). Over amorphous materials of all sorts, they were 1% high and 2% for 50 bond lengths, and 1% high and 13% for 53 coordination numbers. No formation energy or thermal conductivity was compared.", "properties": {"density": {"bar": "met", "least_change_taken_as_resolved": "12%"}, "Young's modulus": {"bar": "missed, with an error in a change of 21% (23% among films), against a bar of 11% and 64% for predicting no change", "least_change_taken_as_resolved": "26%"}, "refractive index": {"bar": "missed, with an error in a change of 4.1% among films, against a bar of 3.5% and 19% for predicting no change", "least_change_taken_as_resolved": "7%"}, "dielectric constant κ": {"bar": "missed, with an error in a change of 37% (45% among films), against a bar of 15% and 90% for predicting no change", "least_change_taken_as_resolved": "57%"}, "Tauc gap": {"bar": "missed, with an error in a change of 23%, against a bar of 9% and 39% for predicting no change", "least_change_taken_as_resolved": "26%"}, "mean bond length": {"bar": "missed, with an error in a change of 2.7% among films, against a bar of 2% and 22% for predicting no change", "least_change_taken_as_resolved": "4%"}, "mean coordination number": {"bar": "missed, with an error in a change of 13% (15% among films), against a bar of 10% and 69% for predicting no change", "least_change_taken_as_resolved": "17%"}}}, "known_limit": "In the comparison with measurements, five of nine films with much La or Zr had a calculated κ of 1.6 to 1.8 times the measured one, though two of LaLuO₃ had a third too little. So a rise in κ that comes from adding either may not be real.", "density_g_per_cm3": {"mean": 6.833, "standard_error": 0.035, "cells": 6}, "youngs_modulus_gpa": {"mean": 108.509, "standard_error": 3.922, "cells": 6}, "refractive_index": {"mean": 2.103, "standard_error": 0.011, "cells": 4}, "static_dielectric_constant": {"mean": 21.106, "standard_error": 0.941, "cells": 4}, "tauc_gap_ev": {"mean": 4.6, "standard_error": 0.029, "cells": 4}, "mean_coordination": {"mean": 6.428, "standard_error": 0.061, "cells": 6}, "mean_bond_length_angstrom": {"mean": 2.26, "standard_error": 0.005, "cells": 6}, "formation_energy_ev_per_atom": {"mean": -3.685, "standard_error": 0.006, "cells": 6}, "reuss_lower_bound_on_youngs_modulus_gpa": 99.484, "neighbours": {"Hf": {"O": {"number": 6.09, "median_distance_angstrom": 2.094}}, "La": {"O": {"number": 7.545, "median_distance_angstrom": 2.515}}, "O": {"Hf": {"number": 1.231, "median_distance_angstrom": 2.094}, "La": {"number": 1.72, "median_distance_angstrom": 2.515}, "Ti": {"number": 0.63, "median_distance_angstrom": 1.888}}, "Ti": {"O": {"number": 4.959, "median_distance_angstrom": 1.888}}}, "spectrum": {"note": "Near and below the gap it includes the defect states that so fast a quench leaves.", "photon_energy_ev": [3.6, 4.1, 4.6, 5.1, 5.6, 6.1, 6.6, 7.1, 7.6], "epsilon_2": [0.0, 0.0, 0.017, 0.34, 1.249, 2.203, 2.995, 4.094, 4.797]}, "notes_on_the_results": {"remarks": ["HSE06's highest filled and lowest empty levels at Γ, which may be a defect's, lie 4.34, 4.86, 4.55, 4.64 eV apart in the cells. It puts the six levels on each side of the gap 1.21 eV further apart, on average, than r²SCAN does.", "Tauc's line is fitted to the cells' mean r²SCAN spectrum of independent electrons, raised by that much, where α is 30,000 to 200,000 cm⁻¹. α first reaches 10,000 cm⁻¹ at 4.85 eV and 100,000 cm⁻¹ at 5.45 eV.", "The cells' own indices are 2.092, 2.104, 2.134, 2.082, and those cells' mean density is 6.849 g/cm³."]}, "run_times": ["melt and quench on the learned potential PET-MAD-S 1.6 (with VASP's single points, to correct its pressure), 6 runs (98 to 103 atoms): 8,024 to 16,709 s each on 4 vCPUs (AMD EPYC).", "r²SCAN+rVV10 relaxation in VASP, 6 runs (98 to 103 atoms): 367 to 2,422 s each on 16 vCPUs (AMD EPYC, Intel Xeon).", "r²SCAN response to a field in VASP, 4 runs (98 to 103 atoms): 1,535 to 4,609 s each on 16 vCPUs (AMD EPYC, Intel Xeon).", "r²SCAN+rVV10 force constants in VASP, 4 runs (98 to 103 atoms): 903 to 1,500 s each on 16 vCPUs (AMD EPYC, Intel Xeon).", "r²SCAN+rVV10 elastic constants in VASP, 6 runs (98 to 103 atoms): 2,072 to 3,828 s each on 16 vCPUs (AMD EPYC).", "HSE06 levels in VASP, 4 runs (98 to 103 atoms): 394 to 582 s each on 16 vCPUs (AMD EPYC, Intel Xeon).", "r²SCAN optical spectrum in VASP, 4 runs (98 to 103 atoms): 975 to 1,465 s each on 16 vCPUs (AMD EPYC, Intel Xeon)."]}